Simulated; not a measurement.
{"formula": "FeSnSbO6", "space_group": "P4_2nm", "property": "lattice thermal conductivity", "of": {"temperature_K": 600}, "method": {"name": "the phonons' Boltzmann equation with three-phonon, four-phonon and isotope scattering but none by spins, and wave-like tunnelling between branches, on forces from r²SCAN+U", "program": "The DFT code, phono3py 4.13 and FourPhonon 1.3, with our own scripts for the force constants", "known_error": "In our test of r²SCAN near 300 K on 44 crystals that are bonded in three dimensions, it lay typically 13% above single crystals' measured values and 50% above polycrystals', and one in ten was off by a factor of 2. None of those was a metal or a magnet, or held hydrogen."}, "notes": ["The conductivity is a mean over directions, for the perfect lattice as it is at 0 K, whether or not that survives to this temperature.", "The force constants were fitted to the forces in 40 randomly displaced supercells, with Born charges found by perturbation theory with PBEsol+U, on the crystal as relaxed in that, with a U of 3.5 eV on Fe.", "The strongest bonds set the cubic forces' share, which says little of a loosely held atom.", "The carriers' medians are weighted by the heat that each mode carries, and that of the free path needn't be the product of the other two. These medians follow whichever modes still carry the heat, so more scattering can raise them.", "Branches are counted from the lowest at each wavevector.", "The phonons' mesh has 405 wavevectors, and a listed mode's share of the heat is that of all its equivalent wavevectors together. The modes nearest Γ also stand for the longer waves that the mesh misses, so their shares, and those of the lowest frequencies, depend on the mesh.", "Tunnelling between branches is in the conductivity, and is left out of the shares of the heat and of the medians.", "The crystal is taken as perfectly ordered, and any mixing of its elements on one kind of site, as in a solid solution, would usually lower the conductivity, and greatly if their masses differ widely.", "The heat capacity and the diffusivity too are the vibrations' alone.", "Wavevectors q are in the reciprocal axes of the conventional cell.", "The values leave out spin–orbit coupling.", "The remaining notes are on the crystal's structure and ground state.", "In our tests on oxides, the gap in r²SCAN with a U missed measured ones by 0.5 eV on average, and was about as often too wide as too narrow.", "r²SCAN+U can choose the wrong magnetic order, or give one to a crystal that really has none."], "structure": {"cell": {"a": 4.686, "c": 9.366}, "sites": [["Fe", "2a", 0, 0, 0], ["Sn", "2a", 0, 0, 0.3321], ["Sb", "2a", 0, 0, 0.666], ["O", "4c", 0.19, 0.19, 0.8298], ["O", "4c", 0.1994, 0.1994, 0.1641], ["O", "4c", 0.195, 0.195, 0.5045]], "relaxed_in": "r²SCAN+U (U = 2.5 eV on Fe)", "starting_structure": "a guess, made by putting other elements into another crystal's structure, and relaxing or resizing it with learned potentials"}, "values": {"conductivity_W_per_m_K": 11, "conductivity_by_axis_W_per_m_K": {"a": 10, "b": 10, "c": 12}, "isotopically_pure_conductivity_W_per_m_K": 11, "conductivity_in_100_nm_grains_W_per_m_K": 7.3, "conductivity_by_axis_within_one_100_nm_grain_W_per_m_K": {"a": 7.2, "b": 7.2, "c": 7.6}, "frequency_below_which_heat_is_carried_in_100_nm_grains_cm-1": {"50%": 108, "90%": 257}, "percent_of_heat_by_the_lowest_three_branches_in_100_nm_grains": 58, "lattice_thermal_diffusivity_mm2_per_s": 3.2, "isochoric_heat_capacity_MJ_per_m3_K": 3.32, "heat_carriers": {"median_free_path_nm": 34, "median_speed_km_per_s": 3.7, "median_lifetime_ps": 7.6, "percent_of_heat_capacity_that_carries_half_the_heat": 1.0}, "frequency_below_which_heat_is_carried_cm-1": {"50%": 84, "90%": 214}, "percent_of_heat_by_frequency_cm-1": {"0 to 50": 19, "50 to 100": 40, "100 to 150": 23, "150 to 200": 7, "200 to 250": 4, "250 to 300": 4, "over 300": 4}, "percent_of_heat_by_branch": {"1": 32, "2": 18, "3": 20, "4": 4, "5": 5, "6": 1, "7 to 54": 19}, "modes_that_carry_the_most_heat": [{"branch": 3, "at": "q = (1/9, 0, 1/5)", "equivalent_wavevectors": 8, "frequency_cm-1": 78, "speed_km_per_s": 7.3, "lifetime_ps": 14, "percent_of_heat": 4.5}, {"branch": 1, "at": "q = (1/9, 0, 0)", "equivalent_wavevectors": 4, "frequency_cm-1": 32, "speed_km_per_s": 3.9, "lifetime_ps": 69, "percent_of_heat": 4.1}, {"branch": 3, "at": "q = (1/9, 0, 0)", "equivalent_wavevectors": 4, "frequency_cm-1": 50, "speed_km_per_s": 6.3, "lifetime_ps": 24, "percent_of_heat": 3.7}, {"branch": 1, "at": "q = (1/9, 0, 1/5)", "equivalent_wavevectors": 8, "frequency_cm-1": 40, "speed_km_per_s": 3.8, "lifetime_ps": 40, "percent_of_heat": 3.5}, {"branch": 3, "at": "q = (0, 0, 1/5)", "equivalent_wavevectors": 2, "frequency_cm-1": 59, "speed_km_per_s": 8.1, "lifetime_ps": 31, "percent_of_heat": 3.4}, {"branch": 1, "at": "q = (1/9, 1/9, 1/5)", "equivalent_wavevectors": 8, "frequency_cm-1": 41, "speed_km_per_s": 3.2, "lifetime_ps": 39, "percent_of_heat": 2.4}, {"branch": 1, "at": "q = (2/9, 1/9, 1/5)", "equivalent_wavevectors": 16, "frequency_cm-1": 64, "speed_km_per_s": 4.1, "lifetime_ps": 13, "percent_of_heat": 2.0}, {"branch": 1, "at": "q = (2/9, 1/9, 0)", "equivalent_wavevectors": 8, "frequency_cm-1": 62, "speed_km_per_s": 5.7, "lifetime_ps": 12, "percent_of_heat": 2.0}], "heat_capacity_weighted_anharmonic_linewidth_percent_of_frequency": 2.4, "cubic_forces_at_classical_thermal_displacements_percent_of_harmonic": 18, "four_phonon_percent_of_heat_carrying_phonons_scattering": 6, "tunnelling_percent_of_conductivity": 6}, "ground_state": {"method": "r²SCAN+U", "program": "dft", "energy_above_hull_meV_per_atom": 0, "magnetic_order": "antiferromagnetic"}, "notes_on_the_results": {"notes": ["The forces are those of the antiferromagnetic state that was calculated, at 0 K. Its spins then have less symmetry than the crystal, so the fit averages the force constants over their domains, and misses the harmonic forces by 0.8%. Heat that the spins carry is left out, and so is their scattering of phonons. That scattering would lower the lattice's part, above all where the spins are disordered. In our test at 300 K, MnF₂, MnO and MnTe, and NiO and Fe₂O₃ with a U, came out at 0.7 to 1.4 times their measured conductivities, but Cr₂O₃ at 3.4 times.", "The conductivity would be 6% higher without four-phonon scattering, and 1% higher in the relaxation-time approximation.", "Our own correction for the longest sound waves, which phono3py's mesh samples poorly, gives 13% of the conductivity.", "The grains' walls are taken to scatter every phonon. The conductivity in grains includes 0.70 W/(m K) of tunnelling, which was calculated again with the walls' scattering added to the modes' widths. The values by axis within one grain include tunnelling.", "Tunnelling isn't calculated again for the mean values without four-phonon scattering and with one isotope of each element, but is held at 0.70 W/(m K).", "By the fitted force constants, the lowest optical mode at Γ is 111 cm⁻¹, moving the atoms mostly perpendicular to c, with 55% of its kinetic energy on Sn and 36% on Sb; and the lowest mode of the waves that double the cell, at Z, is 67 cm⁻¹, moving the atoms mostly perpendicular to c, with 36% of its kinetic energy on Sn, 32% on Sb, 19% on O and 13% on Fe. A mode can be low because its atoms are heavy, so these shares needn't show which atom is held most loosely.", "A separate calculation of its harmonic spectrum, by frozen waves, found no imaginary mode at its own wavevectors."]}, "run_times": {"this_property": ["Drawing of randomly displaced supercells: 3 s on 4 vCPUs (AMD EPYC).", "r²SCAN+U single point, 44 runs (spin-polarised): from 22 s (180 atoms, 1 k-point) to 97 s (180 atoms, 4 k-points) on 16 vCPUs, summing to 33 min.", "PBEsol+U single point (36 atoms, 24 k-points, spin-polarised): 31 s on 4 vCPUs (AMD EPYC).", "PBEsol+U single point (36 atoms, 90 k-points, spin-polarised): 46 s on 16 vCPUs (AMD EPYC).", "PBEsol+U relaxation (36 atoms, 24 k-points, spin-polarised, 6 steps): 32 s on 16 vCPUs (AMD EPYC).", "PBEsol+U single point with band energies, 2 runs (36 atoms, 90 k-points, spin-polarised): 34 s (bands at 5 k-points) and 78 s (bands at 66 k-points) on 16 vCPUs (AMD EPYC).", "PBEsol+U DFPT permittivity and Born charges with their ground state (36 atoms, 32 k-points, further k-points of its own for the field's response, spin-polarised): 1.8 min on 16 vCPUs (AMD EPYC).", "phono3py and FourPhonon, phonon Boltzmann transport with three-phonon scattering and randomly sampled four-phonon processes, after a fit of force constants to given forces (18 atoms, 405 three-phonon q-points): 3.6 min on 16 vCPUs (AMD EPYC).", "Together these used 11 vCPU-hours."]}}